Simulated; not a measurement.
{"formula": "Ni3Sn4", "space_group": "C2/m", "property": "Mössbauer parameters", "of": {"nucleus": "119Sn"}, "method": {"name": "r²SCAN", "program": "dft", "known_error": "In our tests its isomer shifts missed 27 measured ones by 0.12 mm/s on average, and its splittings were typically a quarter off, and too large for tin(II)."}, "notes": ["The parameters are for atoms at rest. The splitting has the sign of eQVzz, for the excited nucleus's tabulated quadrupole moment Q of −132 mb (Stone, IAEA, INDC(NDS)-0833, 2021). A site's number counts its element's sites in the structure's order.", "The isomer shift is against CaSnO₃ or SnO₂, from the density at the nucleus by a straight line that is fitted to measured shifts. How well it ranks similar crystals hasn't been tested.", "Spin–orbit coupling is left out, which can move the gradients at and beside Sn. In our tests it moved some heavy elements' by next to nothing, and Bi's in Bi₂Se₃ by over half.", "The remaining notes are on the crystal's structure and ground state.", "r²SCAN puts grey tin, the reference for Sn, about 0.1 eV per atom too far below white tin, the metal (against the real difference in Mehl et al., arXiv:2010.07168). So a metal's formation energy can be about 0.1 eV too high for each Sn atom, as our fit to measured intermetallics also finds, with a wide scatter. That changes its energy above the hull only where elemental Sn is a competing phase."], "structure": {"cell": {"a": 12.183, "b": 4.059, "c": 5.2, "beta": 105.06}, "sites": [["Ni", "2a", 0, 0, 0], ["Ni", "4i", 0.2154, 0, 0.3364], ["Sn", "4i", 0.1722, 0, 0.8128], ["Sn", "4i", 0.4274, 0, 0.6864]], "relaxed_in": "r²SCAN", "starting_structure": "a measured one from the Crystallography Open Database"}, "values": {"sites": {"Sn1": {"isomer_shift_mm_per_s": 1.92, "quadrupole_splitting_mm_per_s": 1.27, "Vzz_1e21_V_per_m2": -15.2, "asymmetry": 0.28, "Vzz_axis": "at 21° to its shortest bond (to Ni)"}, "Sn2": {"isomer_shift_mm_per_s": 1.91, "quadrupole_splitting_mm_per_s": 0.83, "Vzz_1e21_V_per_m2": -9.6, "asymmetry": 0.53, "Vzz_axis": "along b"}}, "mean_isomer_shift_mm_per_s": 1.92}, "ground_state": {"method": "r²SCAN", "program": "dft", "energy_above_hull_meV_per_atom": 7, "magnetic_order": "none"}, "notes_on_the_results": {"notes": ["By Löwdin's projections, Sn1's valence shell holds 1.49 s and 2.72 p electrons, of which the p orbital along the axis of Vzz holds 1.04 electrons, and the two across it 0.84 each on average; Sn2's valence shell holds 1.49 s and 2.75 p electrons, of which the p orbital along the axis of Vzz holds 1.01 electrons, and the two across it 0.87 each on average. These counts move charge from anions to cations, so they compare only between sites with like neighbours, and to about 0.03 electron. So small an imbalance says little about the gradient. In a few test crystals an s electron was worth about +3.6 mm/s of shift, and a p electron −0.4."]}, "run_times": {"this_property": ["r²SCAN single point with electric field gradients, 2 runs (7 atoms): 36 s (1,600 k-points) and 55 s (3,600 k-points) on 16 vCPUs (AMD EPYC).", "r²SCAN single point (7 atoms, 768 k-points): 18 s on 16 vCPUs (Intel Xeon).", "Together these used 29 vCPU-minutes."]}}